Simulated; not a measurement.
{"formula": "Rb2TlAlF6", "space_group": "Fm-3m", "property": "electric field gradients and quadrupole couplings", "method": {"name": "r²SCAN", "program": "dft", "known_error": "In our tests on 74 crystals, 83 quadrupole couplings of various elements lay typically 10% from the measured ones, and within 25% four times in five, though small ones can be far off."}, "notes": ["The gradients are for atoms at rest. Vzz is the tensor's principal value of largest size.", "Spin–orbit coupling is left out, which can move the gradients at and beside Tl. In our tests it moved some heavy elements' by next to nothing, and Bi's in Bi₂Se₃ by over half.", "The remaining notes are on the crystal's structure and ground state.", "Without spin–orbit coupling, the gap in r²SCAN of a halide of Tl or Pb is typically about 10% too narrow.", "With spin–orbit coupling a gap in r²SCAN is usually too narrow, so it needn't be nearer the real one than the gap without."], "values": {"sites": {"Rb": {"Vzz_1e21_V_per_m2": 0.0}, "Tl": {"Vzz_1e21_V_per_m2": 0.0}, "Al": {"Vzz_1e21_V_per_m2": 0.0}, "F": {"Vzz_1e21_V_per_m2": 6.0, "asymmetry": 0.0, "Vzz_axis": "along ⟨100⟩ (towards a neighbouring Al)"}}}, "structure": {"cell": {"a": 8.879}, "sites": [["Rb", "8c", 0.25, 0.25, 0.25], ["Tl", "4a", 0, 0, 0], ["Al", "4b", 0.5, 0.5, 0.5], ["F", "24e", 0.2957, 0, 0]], "relaxed_in": "r²SCAN", "starting_structure": "a calculated one from the Materials Project"}, "ground_state": {"method": "r²SCAN", "program": "dft", "energy_above_hull_meV_per_atom": 14, "magnetic_order": "none"}, "notes_on_the_results": {"notes": ["Among the atoms of F, Vzz lies along 3 different directions.", "By Löwdin's projections, F's p orbital along the axis of Vzz holds 1.84 electrons, and the two across it 1.94 each on average. These counts move charge from anions to cations, so they compare only between sites with like neighbours, and to about 0.03 electron. In our tests an imbalance of under 0.2 electron followed the gradient poorly."]}, "run_times": {"this_property": ["r²SCAN single point with electric field gradients (10 atoms, 6×6×6 k-mesh): 7 s on 4 vCPUs (Intel Xeon).", "r²SCAN single point (10 atoms, 6×6×6 k-mesh): 4 s on 4 vCPUs (AMD EPYC).", "Together these used 44 vCPU-seconds."]}}